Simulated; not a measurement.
{"property": "core-level binding energies and their shifts (XPS)", "surface": "Ir(111), with a quarter layer of O in fcc hollows (2×2)", "species": "SiMe3Cl (chlorotrimethylsilane), after a reaction on the surface. It is split into C3H9Si (bonded to the surface's O) and Cl (bonded to the surface's Ir). Within the adsorbate 1 Si–Cl bond opened.", "structure_from": "r²SCAN+rVV10 in our DFT code relaxed it, after a search with a learned potential. That search was for the whole adsorbate and met this product on the way, so other products may lie lower, and the barrier to it wasn't calculated. In that functional it lies at -1.62 eV from the clean slab and the free adsorbate.", "series": ["Core levels of the products of the adsorption of trimethylsilyl compounds, Me3SiX, on Ir(111), with a quarter layer of O in fcc hollows (2×2), changing the group X", "Core levels of the products of the adsorption of the methylchlorosilanes on Ir(111), with a quarter layer of O in fcc hollows (2×2), changing the number of Cl", "Core levels of the products of the adsorption of SiMe3Cl on metals with adsorbed O, changing the metal, with its usual cover of O"], "slab": "The slab was cut from the bulk crystal, with 4 atomic layers. The lowest 2 are held at the bulk's places. Here its cell has 64 Ir, 4 O, Si, 3 C, 9 H and Cl in all, on 1.02 nm², which makes 0.98 of the added species per nm².", "definition": "A binding energy is the energy that takes one electron out of that atom's core shell, with the other electrons relaxed and the nuclei held, as in the main line of an X-ray photoelectron spectrum (XPS). It counts from the Fermi level. For a shift from a gas, the clean face's work function is added. A shift is this line less the other, so that a positive one is a higher binding energy. Its initial-state part is the change in the depth of the shell's Kohn–Sham level without a hole, and its final-state part is the rest, which is negative where the hole is better screened. Satellites, multiplets and vibrations are left out.", "method": "Plane-wave PAW DFT in VASP 6.6.1, in r²SCAN, RPBE and PBEsol, all on that one structure, with a cutoff of 450 eV, real-space projectors, Gaussian smearing of 0.15 eV, a shifted 3×3 mesh, and the Coulomb kernel cut off across the vacuum. The PAW files are Ir, O, Si_GW, C, H and Cl_GW. Each energy is the difference of two self-consistent total energies, with and without the hole (ΔSCF). The hole is spherical and has no spin, and the rest of the core is frozen. The runs have no spin. The electron goes to the Fermi level. Our own classical correction, for a charge and its mirror image with the calculated dipole, takes out the repulsion of the hole's periodic images. Charges are Bader's, from critic2, and count the hole's own. They're only a rough guide to a shift, since a hole makes its atom's basin swell, and the border between two atoms of one element moves easily. So a species' gain of Bader electrons overstates what the hole draws from the slab, most of all where its atom is bonded to the surface. A bond here is a distance within about 0.4 Å of the sum of two covalent radii. For H that is 0.3 Å, so a line's fragment may be named without an H that bridges to the surface.", "scale": "The calculation gives only differences, so each functional is made to match one measured line of each element, which no shift depends on: Si 2p3/2 at 107.1 eV in SiH4 gas (our estimate from the 107.3 eV that Ozaki et al., 2016 give for Si 2p, which we take for the doublet's centre); Cl 2p3/2 at 207.39 eV in HCl gas (as given by Beach, 1985); C 1s at 290.84 eV in CH4 gas (as given by Wang and Chong, 2025); Ir 4f7/2 at 60.8 eV from the Fermi level in iridium (as given by the X-Ray Data Booklet); O 1s at 539.9 eV in H2O gas (as given by Ozaki et al., 2016).", "known_errors": "Our lab check was on faces of metals, clean and with atoms or small molecules. r²SCAN missed 19 measured shifts of the substrate's own top atoms by 0.07 eV on average, or 20% of their mean size (RPBE by 0.06 eV and PBEsol by 0.06 eV), and by 0.1 at most, and had the right sign in 15 of the 15 of 0.2 eV or more. It missed 34 binding energies by 0.20 eV on average, or 0.05% (RPBE by 0.26 eV and PBEsol by 0.27 eV), and by 0.7 at most. In a change of those from one species or surface to another it missed by 0.29 eV, or 23% of the changes' mean size. That met our own marks. It had no case like this one, with such a species on this sort of substrate, so these values' errors may be larger. On the molecules by which we chose the PAW files, r²SCAN's shifts differed on average from those of all-electron PySCF, whose whole core relaxes, by 0.18 eV for Si (7%; 6 molecules; 0.11 eV in the final-state part alone), 0.09 eV for Cl (3%; 7 molecules; 0.03 eV in the final-state part alone), 0.05 eV for C (1%; 10 molecules; 0.03 eV in the final-state part alone) and 0.03 eV for O (2%; 8 molecules; 0.05 eV in the final-state part alone). No all-electron calculation has tested the frozen core of Ir. In tests on Al, Cu or Ru, a line moved by 0.02 eV on average and 0.07 at most with the holes twice as far apart, at the same coverage (6 holes, in PBEsol); by 0.01 eV on average and 0.02 at most with a finer k-mesh (6 holes, in PBEsol); by 0.04 eV on average and 0.14 at most with a cutoff of 600 eV and exact projectors (6 holes, in r²SCAN). At the top of a tall species the holes' distance moved one by 0.11 eV. No thicker slab of a metal was tested. No shift of a surface species from a free molecule was checked against measurements, and such a one also has the error of the face's vacuum level. The lines are for this coverage, and include the field of the species in the other cells. In three PBEsol tests outside metals, a quarter of the coverage moved a line by 0.14 to 0.37 eV, or 14 to 27% of the species' change to the vacuum level. A line also depends on its structure: bonds 0.02 Å shorter moved one molecule's Hf 4f by 0.22 eV.", "substrate": {"about": "Its own lines are of a hole in a supercell of 64 atoms of the bulk crystal, at the slab's calculated lattice. The scales' crystals have lattices of their own, so even a pure metal's line can differ a little from the one that sets its scale.", "binding_energy_eV": {"Ir 4f7/2": {"r²SCAN": 60.81, "RPBE": 60.81, "PBEsol": 60.81}}, "clean_face's_work_function_eV": {"r²SCAN": 5.71, "RPBE": 5.47, "PBEsol": 5.73}, "work_function_with_the_species_in_r²SCAN_eV": 5.15}, "lines": [{"line": "Si 2p3/2", "atom": "Si1", "which_is": "Si in C3H9Si, bonded to 3 C, and to O of the surface", "atoms_like_it_with_itself": 1, "bond_lengths_ang": {"C": [1.85, 1.85, 1.86], "surface O": [1.72]}, "height_over_the_clean_face's_outermost_heavy_atom_ang": 1.9, "binding_energy_eV": {"r²SCAN": 100.13, "RPBE": 100.21, "PBEsol": 100.14}, "shifts": [{"from": "free SiMe3Cl's Si bonded to 3 C and Cl", "eV": {"r²SCAN": -1.07, "RPBE": -1.13, "PBEsol": -1.02}, "initial-state_part_in_r²SCAN_eV": 0.65, "final-state_part_in_r²SCAN_eV": -1.72}], "in_r²SCAN": {"bader_charge_without_and_with_the_hole_e": [2.87, 2.16], "species'_gain_of_bader_electrons_with_the_hole": 0.46, "correction_for_the_hole's_images_already_included_eV": -0.12}}, {"line": "Cl 2p3/2", "atom": "Cl2", "which_is": "Cl, bonded to Ir of the surface", "atoms_like_it_with_itself": 1, "bond_lengths_ang": {"surface Ir": [2.31]}, "height_over_the_clean_face's_outermost_heavy_atom_ang": 1.1, "binding_energy_eV": {"r²SCAN": 197.03, "RPBE": 197.17, "PBEsol": 197.21}, "shifts": [{"from": "free SiMe3Cl's Cl bonded to Si", "eV": {"r²SCAN": -2.58, "RPBE": -2.62, "PBEsol": -2.37}, "initial-state_part_in_r²SCAN_eV": 0.62, "final-state_part_in_r²SCAN_eV": -3.2}], "in_r²SCAN": {"bader_charge_without_and_with_the_hole_e": [-0.43, 0.04], "species'_gain_of_bader_electrons_with_the_hole": 0.54, "correction_for_the_hole's_images_already_included_eV": -0.02}}, {"line": "C 1s", "atom": "C3", "which_is": "C in C3H9Si, bonded to 3 H and Si", "atoms_like_it_with_itself": 3, "bond_lengths_ang": {"H": [1.09, 1.09, 1.09], "Si": [1.85]}, "height_over_the_clean_face's_outermost_heavy_atom_ang": 2.5, "binding_energy_eV": {"r²SCAN": 283.32, "RPBE": 283.49, "PBEsol": 283.38}, "shifts": [{"from": "free SiMe3Cl's C bonded to 3 H and Si", "eV": {"r²SCAN": -1.12, "RPBE": -1.16, "PBEsol": -1.08}, "initial-state_part_in_r²SCAN_eV": 0.49, "final-state_part_in_r²SCAN_eV": -1.61}], "in_r²SCAN": {"bader_charge_without_and_with_the_hole_e": [-0.77, -1.42], "species'_gain_of_bader_electrons_with_the_hole": 0.31, "range_of_the_like_atoms'_initial-state_shifts_from_this_one_eV": [0.0, 0.06], "correction_for_the_hole's_images_already_included_eV": -0.21}}, {"line": "Ir 4f7/2", "atom": "Ir4", "which_is": "surface Ir bonded to 9 Ir, and to Cl of the species", "atoms_like_it_with_itself": 1, "bond_lengths_ang": {"Ir": "2.71 to 2.74", "species Cl": [2.31]}, "height_over_the_clean_face's_outermost_heavy_atom_ang": -1.2, "binding_energy_eV": {"r²SCAN": 60.56, "RPBE": 60.57, "PBEsol": 60.58}, "shifts": [{"from": "the substrate's own line", "eV": {"r²SCAN": -0.25, "RPBE": -0.24, "PBEsol": -0.22}, "initial-state_part_in_r²SCAN_eV": -0.29, "final-state_part_in_r²SCAN_eV": 0.04}], "in_r²SCAN": {"bader_charge_without_and_with_the_hole_e": [0.13, -0.04], "correction_for_the_hole's_images_already_included_eV": 0.0}}, {"line": "O 1s", "atom": "O5", "which_is": "surface O bonded to 3 Ir, and to Si of the species", "atoms_like_it_with_itself": 1, "bond_lengths_ang": {"Ir": [2.15, 2.2, 2.2], "species Si": [1.72]}, "height_over_the_clean_face's_outermost_heavy_atom_ang": 0.2, "binding_energy_eV": {"r²SCAN": 530.58, "RPBE": 530.66, "PBEsol": 530.85}, "in_r²SCAN": {"bader_charge_without_and_with_the_hole_e": [-1.23, -0.85], "correction_for_the_hole's_images_already_included_eV": -0.01}}], "agreement_of_the_functionals": {"shifts_whose_sign_they_agree_on": 4, "shifts_whose_sign_they_disagree_on": 0, "their_mean_span": "0.11 eV, or 9% of the shifts' mean size"}, "clean_face's_top_atoms'_binding_energies_in_r²SCAN_eV": ["O bonded to 3 Ir, 0.0 Å deep: 530.22", "Ir bonded to O and 9 Ir, 1.2 Å deep: 60.71", "Ir bonded to 9 Ir, 1.3 Å deep: 60.08", "Ir bonded to 12 Ir, 3.4 Å deep: 60.88"], "structure": {"about": "In Å, with z along the outward normal. The atoms with lines are numbered, and the rest of the species and the slab's nearest atoms follow.", "cell_ang": [[10.844, 0.0, 0.0], [-5.422, 9.391, 0.0], [0.0, 0.0, 22.0]], "atoms": ["Si1 0.00 0.00 0.00", "Cl2 3.11 -1.80 -0.80", "C3 1.42 1.01 0.64", "Ir4 3.01 -1.74 -3.11", "O5 0.26 -0.15 -1.70", "H 1.33 1.15 1.72", "H 2.38 0.54 0.44", "H 1.41 2.00 0.17", "C -0.16 -1.73 0.64", "H -0.34 -1.72 1.72", "H -1.02 -2.22 0.17", "H 0.72 -2.33 0.44", "C -1.60 0.92 0.26", "H -1.57 1.93 -0.17", "H -2.45 0.40 -0.17", "H -1.77 1.02 1.34", "Ir -1.09 0.63 -3.17", "Ir 0.28 -1.79 -3.16", "Ir 1.69 0.66 -3.16", "Ir 4.36 -0.96 -5.33", "Ir 3.02 -3.30 -5.33", "Ir 1.67 -0.97 -5.34", "Ir 4.33 0.66 -3.10", "Ir 1.60 -4.08 -3.11", "Ir 5.75 -1.80 -3.11", "Ir 4.43 -4.08 -3.11", "Ir -3.72 0.64 -3.11", "Ir -2.41 2.90 -3.11", "O -5.11 -0.17 -1.89", "O -2.41 4.52 -1.89", "Ir -2.40 -1.74 -3.18", "Ir 0.30 2.94 -3.18"]}, "run_times": ["the ground state of a slab in VASP, in PBEsol and then RPBE and then r²SCAN (82 atoms): 2,277 s on 16 vCPUs (AMD EPYC).", "a core hole of a slab in VASP, in PBEsol and then RPBE and then r²SCAN, 5 runs (82 atoms): 1,773 to 2,480 s each on 16 vCPUs (AMD EPYC, Intel Xeon)."]}